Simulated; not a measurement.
{"property": "formation energy and charge levels of a defect in a 2D semiconductor or insulator", "host": "monolayer WSSe (Janus 2H)", "formula": "WSSe", "defect": "Ni on a site of W", "symbol": "Ni_W", "series": ["Atoms on a site of W, in monolayer WSSe, with what is put in changing", "Monolayers with Ni on the site of a cation, with the host changing"], "method": "Plane-wave PAW DFT in our DFT code, on a free-standing monolayer that repeats only in its plane, with no symmetry and no vibrations. r²SCAN+rVV10 made 100 rough relaxations in a cell of 48 sites at one k-point, from different sites, remade bonds, random moves and net spins, and from the lowest neutral shapes among 120 relaxations in a learned potential. The search had no starts from the learned potential PET-MAD. In 3,051 other cases its starts gave a neutral form over 0.1 eV (4% of a typical gap) below the other first starts' in 1.0%, and such a form of another defect in 2.4%. That test covered only neutral states. r²SCAN+rVV10 relaxed the lowest few at each charge in the main cell of 108 sites at Γ, and HSE06, which has no dispersion here, relaxed the lowest few of those, and each charge's shape at the next. r²SCAN+rVV10 also tried HSE06's lowest. rev-vdW-DF2 relaxed only r²SCAN+rVV10's lowest, or failing that HSE06's. Each of these three functionals has its own lattice, which is held. Forces were brought under 0.025 eV/Å. The charges from −2 to +2 were tried. The screened hybrid is a single point on HSE06's structure. It is r²SCAN with a share of exact exchange that follows the sheet's calculated screening, from 7% at short range to 100% at long range. Spin–orbit coupling is only in the values that name it, which are single points with any moment along the normal. Each listed charge's lowest state in the main cell was tested by our DFT code's search for lower electronic states. A charged cell is corrected to a lone defect by our own form of the dielectric-slab correction (after Komsa and others, Phys. Rev. X 4, 031044), with r²SCAN+rVV10's static polarisabilities and the far atoms' potentials. The large cell has 243 sites.", "lab_check_and_known_error": "This kind missed its lab check for levels, sites and ionisation energies, and passed it for the type of doping. The levels were measured by tunnelling in Mo and W dichalcogenides on substrates, while these sheets are free, and are themselves uncertain by 0.1 to 0.35 eV. With spin–orbit shifts added, HSE06's one-electron levels missed 21 measured depths by 0.30 eV on average (14% of the gap, against a mark of 10%), mostly by being shallower, and ordered 87% of clearly different pairs rightly. Its charge transition levels missed 12 by 0.29 eV (15%), the screened hybrid's by 0.27 (14%), and both ordered only 55% rightly. HSE06 had the measured type of doping in 24 of 26 cases, and the site, shape or spin in 10 of 14, some of them measured on thicker crystals, and two hosts' ionisation energies missed by 3% on average. Before doubtful measurements were set aside those were 25 of 29, 10 of 15 and, for three hosts, 6%. No formation energy was checked against a measurement. In r²SCAN+rVV10, and mostly in Mo and W dichalcogenides, a cell about twice as large moved formation energies and levels by 0.02 eV on average (under 1% of the mean energy or gap), though a shallow carrier's can move by 0.2. In that functional VASP repeated 49 formation energies to 0.02 eV on average (0.7% of their mean size), and 99 levels to under 0.01 eV (0.3% of the gap). In 59 cases from across this kind, a search with three times the starts found an HSE06 state that was over 0.1 eV lower (4% of a typical gap) at 10 of 195 charges, by up to 0.85 eV, though at none in a Mo or W dichalcogenide.", "definitions": "A defect counts as named while its guests stay near their sites and no other atom leaves its own by most of a bond. Other defects of the same atoms, such as swaps, weren't searched in full. Charge transition levels are thermodynamic, between the lowest shapes and spins found at each charge, and include the weakly screened energy of charging a sheet in vacuum. Of the band gaps, only the screened hybrid's and G₀W₀'s have that energy too, so a level just beyond another method's edge (a negative depth) can be inside a free sheet's gap. The screened hybrid's depths can be a few tenths of an eV too large, as its gap is mostly wider than G₀W₀'s and lacks spin–orbit coupling. A substrate or a dielectric would narrow the gap, and make donors and acceptors shallower. A carrier spreads over the cell if its mean weight on the outer half of the atoms is over 60% of that on all. A charge that is only such a carrier isn't counted, and a method that doesn't hold a charge has no value for its levels. A defect that is positive at mid-gap acts as a donor, and one that is negative as an acceptor, while a neutral one may still be a deep trap. There two charges are given where a level lies within 0.1 eV, and a neutral defect's spread carrier counts as given up. The screening length is 2π times the in-plane polarisability. One-electron levels are Kohn–Sham eigenvalues above that method's valence band, aligned by the far atoms with no charge correction. They're among the ten bands on either side of the last filled one, less those that spread over the cell. Without spin or spin–orbit coupling each holds two electrons. HSE06's solid reservoirs have r²SCAN+rVV10's cells, which are scaled to its own minimum unless they hold layers, chains or molecules. In a limit that is rich in one of the host's elements, the monolayer sets the other's, and no further compound is considered. A method in which the monolayer is unstable against its elements has no such limits. Heights count from the bent sheet, and nearest atoms are in Å from the defect's middle, with z along the normal. Moments are Hirshfeld's. A small v is a vacancy.", "notes": ["The functionals differ over magnetic metals, and HSE06 suits them least, so formation energies from metallic Ni are less sure, though the levels don't rest on that. In HSE06, r²SCAN+rVV10 and rev-vdW-DF2 that metal has 0.9, 0.7 and 0.6 μB, and a cohesion of 3.4, 4.8 and 4.9 eV an atom.", "Ni_W(+1) has another spin within 0.05 eV in HSE06, so its spin is undecided.", "Ni_W(0) is counted, in r²SCAN+rVV10 and the runs that start from it, with a net spin of 0 μB and another shape. There: One Ni lies 0.22 Å along the normal and 0.60 Å sideways from a site of W, with 2 S at 2.22 Å, 3 Se at 2.32 (×2) and 2.54 Å and 4 W at 2.80 (×2) and 3.37 (×2) Å. From it, that site's other neighbours are 1 S at 3.34 Å.", "Ni_W(0) has another spin within 0.05 eV in HSE06, so its spin is undecided.", "Ni_W(-1) is counted, in r²SCAN+rVV10 and the runs that start from it, with a net spin of 1 μB and another shape. There: One Ni lies 0.23 Å along the normal and 0.63 Å sideways from a site of W, with 2 S at 2.21 Å, 3 Se at 2.32 (×2) and 2.52 Å and 4 W at 2.78 (×2) and 3.40 (×2) Å. From it, that site's other neighbours are 1 S at 3.33 Å.", "Ni_W(-2) is counted, in r²SCAN+rVV10 and the runs that start from it, with a net spin of 0 μB and another shape. There: One Ni lies 0.28 Å along the normal and 0.60 Å sideways from a site of W, with 3 S at 2.21 (×2) and 2.35 Å, 2 Se at 2.31 Å and 4 W at 2.81 (×2) and 3.41 (×2) Å. From it, that site's other neighbours are 1 Se at 3.41 Å.", "In HSE06 the level to the charge +2 lies well inside the valence band, and isn't listed.", "In the screened hybrid the charge -2 is stable over less than 0.15 eV, which is within the method's error."], "host_values": {"vacuum": "Energies count from the mean of the two faces' vacuum levels. In HSE06 that of the S face, at positive z, lies 0.74 eV above the Se face's.", "lattice_constants_Å": {"HSE06": [3.222], "r²SCAN+rVV10": [3.234], "rev-vdW-DF2": [3.238]}, "bonds_in_HSE06_Å": {"W–S": [2.41], "W–Se": [2.52]}, "band_gap_eV": {"HSE06": 2.24, "screened hybrid": 2.76, "r²SCAN+rVV10": 1.85, "rev-vdW-DF2": 1.74, "r²SCAN+rVV10 with spin–orbit coupling": 1.58, "G₀W₀ from r²SCAN, on HSE06's structure": 2.54}, "valence_band_from_the_vacuum_eV": {"HSE06": -5.82, "screened hybrid": -6.12, "r²SCAN+rVV10": -5.67, "rev-vdW-DF2": -5.64, "r²SCAN+rVV10 with spin–orbit coupling": -5.43}, "static_screening_length_in_r²SCAN+rVV10_Å": 41.2, "formation_energy_eV_per_formula_unit": {"HSE06": -2.31, "r²SCAN+rVV10": -2.05, "rev-vdW-DF2": -1.95}}, "formation_energy_when_neutral_eV": {"caution": "Some of these results are doubtful; see the notes after them.", "from fcc Ni and bcc W": {"HSE06": 4.18, "r²SCAN+rVV10": 3.83, "rev-vdW-DF2": 3.73, "r²SCAN+rVV10 in the large cell": 3.85}, "notes_on_the_results": {"caution": ["At the charge 0, r²SCAN+rVV10 has another shape or spin than HSE06, and rev-vdW-DF2 starts from that."]}}, "charge_with_the_Fermi_level_at_mid_gap": {"HSE06": "0", "screened hybrid": "0", "r²SCAN+rVV10": "0", "rev-vdW-DF2": "0"}, "charges_stable_within_the_gap": {"HSE06": [1, 0, -1], "screened hybrid": [1, 0, -1, -2]}, "charge_transition_levels": [{"transition": "(+1/0)", "caution": "Some of these results are doubtful; see the notes after them.", "from_the_vacuum_eV": {"HSE06": -5.46, "screened hybrid": -5.36, "r²SCAN+rVV10": -5.47, "rev-vdW-DF2": -5.52, "r²SCAN+rVV10 with spin–orbit coupling": -5.44, "r²SCAN+rVV10 in the large cell": -5.47}, "above_the_valence_band_eV": {"HSE06": 0.35, "screened hybrid": 0.76, "r²SCAN+rVV10": 0.2, "rev-vdW-DF2": 0.12, "r²SCAN+rVV10 with spin–orbit coupling": -0.01, "r²SCAN+rVV10 in the large cell": 0.2}, "below_the_conduction_band_eV": {"HSE06": 1.89, "screened hybrid": 2.01, "r²SCAN+rVV10": 1.65, "rev-vdW-DF2": 1.62, "r²SCAN+rVV10 with spin–orbit coupling": 1.59, "r²SCAN+rVV10 in the large cell": 1.66}, "notes_on_the_results": {"caution": ["At the charge 0, r²SCAN+rVV10 has another shape or spin than HSE06, and rev-vdW-DF2 starts from that."]}}, {"transition": "(0/-1)", "from_the_vacuum_eV": {"HSE06": -4.57, "screened hybrid": -4.56, "r²SCAN+rVV10": -4.38, "rev-vdW-DF2": -4.43, "r²SCAN+rVV10 with spin–orbit coupling": -4.37, "r²SCAN+rVV10 in the large cell": -4.39}, "above_the_valence_band_eV": {"HSE06": 1.25, "screened hybrid": 1.56, "r²SCAN+rVV10": 1.28, "rev-vdW-DF2": 1.21, "r²SCAN+rVV10 with spin–orbit coupling": 1.05, "r²SCAN+rVV10 in the large cell": 1.27}, "below_the_conduction_band_eV": {"HSE06": 0.99, "screened hybrid": 1.21, "r²SCAN+rVV10": 0.57, "rev-vdW-DF2": 0.53, "r²SCAN+rVV10 with spin–orbit coupling": 0.52, "r²SCAN+rVV10 in the large cell": 0.58}, "notes_on_the_results": {"caution": ["At the charge 0, r²SCAN+rVV10 has another shape or spin than HSE06, and rev-vdW-DF2 starts from that. At the charge -1, r²SCAN+rVV10 has another shape or spin than HSE06, and rev-vdW-DF2 starts from that."]}}, {"transition": "(-1/-2)", "from_the_vacuum_eV": {"HSE06": -3.46, "screened hybrid": -3.43, "r²SCAN+rVV10": -3.53, "rev-vdW-DF2": -3.61, "r²SCAN+rVV10 with spin–orbit coupling": -3.53, "r²SCAN+rVV10 in the large cell": -3.52}, "above_the_valence_band_eV": {"HSE06": 2.35, "screened hybrid": 2.68, "r²SCAN+rVV10": 2.13, "rev-vdW-DF2": 2.03, "r²SCAN+rVV10 with spin–orbit coupling": 1.9, "r²SCAN+rVV10 in the large cell": 2.15}, "below_the_conduction_band_eV": {"HSE06": -0.11, "screened hybrid": 0.08, "r²SCAN+rVV10": -0.28, "rev-vdW-DF2": -0.28, "r²SCAN+rVV10 with spin–orbit coupling": -0.32, "r²SCAN+rVV10 in the large cell": -0.29}, "notes_on_the_results": {"caution": ["At the charge -1, r²SCAN+rVV10 has another shape or spin than HSE06, and rev-vdW-DF2 starts from that. At the charge -2, r²SCAN+rVV10 has another shape or spin than HSE06, and rev-vdW-DF2 starts from that."]}}], "agreement_of_the_methods": "HSE06, r²SCAN+rVV10 and rev-vdW-DF2 agree on the sign of the formation energy from the elements, and span 0.45 eV, or 11% of the largest. HSE06, screened hybrid, r²SCAN+rVV10 and rev-vdW-DF2 agree on its charge at mid-gap. From the vacuum, the 4 functionals' (+1/0) levels span 0.16 eV, or 7% of HSE06's gap. From the vacuum, the 4 functionals' (0/-1) levels span 0.19 eV, or 8% of HSE06's gap. From the vacuum, the 4 functionals' (-1/-2) levels span 0.18 eV, or 8% of HSE06's gap.", "states": [{"charge": 1, "method": "HSE06", "net_spin_μB": 1, "structure": "One Ni lies 0.20 Å along the normal and 0.56 Å sideways from a site of W, with 2 S at 2.24 Å, 3 Se at 2.31 (×2) and 2.57 Å and 4 W at 2.82, 2.84, 3.28 and 3.38 Å. From it, that site's other neighbours are 1 S at 3.32 Å.", "largest_moments_μB": ["W 0.34", "W 0.31", "W 0.10"], "Bader_charges_e": ["Ni +0.42"], "one_electron_levels_in_the_gap_eV": {"HSE06": ["0.22: up, filled, 62% on W, 18% on Se, 17% on S", "1.00: up, empty, 57% on W, 21% on S, 18% on Se", "1.20: up, empty, 45% on W, 23% on Se, 16% on Ni, 16% on S", "1.70: up, empty, 33% on Ni, 30% on Se, 24% on S, 13% on W", "0.99: down, empty, 60% on W, 18% on S, 18% on Se", "1.23: down, empty, 47% on W, 27% on Se, 13% on Ni, 13% on S", "1.35: down, empty, 58% on W, 20% on S, 14% on Se, 8% on Ni", "1.77: down, empty, 33% on Ni, 30% on Se, 24% on S, 12% on W"], "r²SCAN+rVV10 with spin–orbit coupling": ["0.08: filled", "0.42 (×2): empty", "0.66 (×2): empty", "0.73: empty", "0.82: empty", "0.92: empty"]}, "charge_correction_eV": 0.74, "nearest_atoms": ["Ni 0.00 0.00 -0.10", "Se -0.07 2.28 -1.27", "S -1.56 -0.34 1.46", "S 1.53 -0.40 1.48", "Se 1.65 -0.45 -1.65", "Se -1.69 -0.39 -1.62", "S -0.06 2.67 1.86", "W 1.62 -2.30 0.03", "W -1.71 -2.27 0.03", "W -3.33 0.57 0.10", "W 1.51 3.43 0.31", "W 3.23 0.50 0.10", "W -1.69 3.42 0.27", "Se -0.05 -3.19 -1.66", "S -0.05 -3.17 1.55"], "next_states_found": [{"higher_by_eV": {"HSE06": 0.04}, "net_spin_μB": 3, "structure": "One Ni lies 0.14 Å along the normal and 0.14 Å sideways from a site of W, with 3 S at 2.36 Å, 3 Se at 2.51 and 2.63 (×2) Å and 6 W at 3.17 (×2), 3.24 (×2) and 3.41 (×2) Å."}, {"higher_by_eV": {"HSE06": 0.04}, "net_spin_μB": 1, "structure": "One Ni lies 0.24 Å along the normal and 0.52 Å sideways from a site of W, with 3 S at 2.22 (×2) and 2.48 Å, 2 Se at 2.34 Å and 4 W at 2.84, 2.88, 3.25 and 3.40 Å. From it, that site's other neighbours are 1 Se at 3.37 Å."}]}, {"charge": 0, "method": "HSE06", "net_spin_μB": 4, "structure": "One Ni lies 0.14 Å along the normal and 0.13 Å sideways from a site of W, with 3 S at 2.35 (×2) and 2.37 Å, 3 Se at 2.55 (×2) and 2.64 Å and 6 W at 3.15 (×2), 3.31 (×2) and 3.37 (×2) Å.", "largest_moments_μB": ["Ni 1.38", "W 0.34", "W 0.34", "Se 0.31", "W 0.30", "W 0.30", "Se 0.21"], "Bader_charges_e": ["Ni +0.67"], "one_electron_levels_in_the_gap_eV": {"HSE06": ["0.35: up, filled, 58% on W, 19% on Se, 18% on S", "0.39: up, filled, 59% on W, 21% on S, 16% on Se", "1.20: up, empty, 57% on W, 20% on S, 17% on Se, 6% on Ni", "1.40 (×2): down, empty, 49% on W, 27% on Se, 14% on S, 10% on Ni", "1.55: down, empty, 58% on W, 21% on Se, 15% on S, 6% on Ni"], "r²SCAN+rVV10 with spin–orbit coupling": ["0.25 (×2): filled", "0.78 (×2): empty", "0.87 (×2): empty", "1.07 (×2): empty"]}, "nearest_atoms": ["Ni 0.00 0.00 0.25", "S 0.14 1.89 1.65", "S -1.57 -1.06 1.65", "S 1.69 -0.98 1.59", "Se 1.68 -0.97 -1.55", "Se 0.14 1.82 -1.53", "Se -1.51 -1.03 -1.53", "W -1.45 2.79 0.14", "W -3.14 -0.14 0.14", "W 1.73 -2.88 0.11", "W 3.36 -0.06 0.11", "W 1.76 2.81 0.12", "W -1.55 -2.93 0.12", "S -3.07 1.77 1.63"], "next_states_found": [{"higher_by_eV": {"HSE06": 0.01}, "net_spin_μB": 0, "structure": "One Ni lies 0.24 Å along the normal and 0.55 Å sideways from a site of W, with 3 S at 2.22 (×2) and 2.45 Å, 2 Se at 2.32 Å and 4 W at 2.83 (×2) and 3.36 (×2) Å. From it, that site's other neighbours are 1 Se at 3.37 Å. Its moments are opposed (a broken-symmetry state), so this isn't a true gap between multiplets."}, {"higher_by_eV": {"HSE06": 0.01}, "net_spin_μB": 2, "structure": "One Ni lies 0.25 Å along the normal and 0.53 Å sideways from a site of W, with 3 S at 2.22 (×2) and 2.44 Å, 2 Se at 2.33 Å and 4 W at 2.84 (×2) and 3.36 (×2) Å. From it, that site's other neighbours are 1 Se at 3.36 Å."}]}, {"charge": -1, "method": "HSE06", "net_spin_μB": 5, "structure": "One Ni lies 0.13 Å along the normal from a site of W, with 3 S at 2.37 Å, 3 Se at 2.57 Å and 6 W at 3.28 Å.", "largest_moments_μB": ["Ni 1.51", "W 0.30", "W 0.30", "W 0.30", "W 0.30", "W 0.30", "W 0.30"], "Bader_charges_e": ["Ni +0.72"], "one_electron_levels_in_the_gap_eV": {"HSE06": ["0.15 (×2): up, filled, 48% on Se, 31% on S, 11% on Ni, 10% on W", "0.57 (×2): up, filled, 55% on W, 20% on S, 20% on Se, 5% on Ni", "0.62: up, filled, 61% on W, 19% on S, 16% on Se, 5% on Ni", "1.69 (×2): down, empty, 49% on W, 28% on Se, 14% on S, 10% on Ni", "1.75: down, empty, 62% on W, 17% on S, 16% on Se, 6% on Ni"], "r²SCAN+rVV10 with spin–orbit coupling": ["0.01: filled", "0.13: filled", "0.37: filled", "0.58: filled", "0.63: filled", "0.97: empty", "1.02: empty", "1.09: empty", "1.25 (×2): empty"]}, "charge_correction_eV": 0.79, "nearest_atoms": ["Ni 0.00 0.00 0.24", "S 0.00 1.91 1.63", "S -1.66 -0.96 1.63", "S 1.66 -0.96 1.63", "Se 0.00 1.86 -1.53", "Se 1.61 -0.93 -1.53", "Se -1.61 -0.93 -1.53", "W -1.62 2.85 0.12", "W 1.66 -2.83 0.12", "W 3.28 -0.02 0.12", "W 1.62 2.85 0.12", "W -3.28 -0.02 0.12", "W -1.66 -2.83 0.12"], "next_states_found": [{"higher_by_eV": {"HSE06": 0.07}, "net_spin_μB": 3, "structure": "One Ni lies 0.34 Å along the normal and 0.39 Å sideways from a site of W, with 3 S at 2.29 (×2) and 2.35 Å, 2 Se at 2.52 Å and 4 W at 2.95 (×2) and 3.35 (×2) Å. From it, that site's other neighbours are 1 Se at 3.30 Å."}, {"higher_by_eV": {"HSE06": 0.14}, "net_spin_μB": 3, "structure": "One Ni lies 0.23 Å along the normal and 0.55 Å sideways from a site of W, with 3 S at 2.21 (×2) and 2.55 Å, 2 Se at 2.32 Å and 4 W at 2.84 (×2) and 3.34 (×2) Å. From it, that site's other neighbours are 1 Se at 3.37 Å."}]}, {"charge": -2, "method": "HSE06", "net_spin_μB": 4, "structure": "One Ni lies 0.36 Å along the normal and 0.38 Å sideways from a site of W, with 3 S at 2.28 (×2) and 2.38 Å, 2 Se at 2.52 Å and 4 W at 2.96 (×2) and 3.33 (×2) Å. From it, that site's other neighbours are 1 Se at 3.31 Å.", "largest_moments_μB": ["Ni 1.41", "W 0.39", "W 0.39", "W 0.31", "W 0.31", "Se 0.17", "Se 0.17"], "Bader_charges_e": ["Ni +0.70"], "one_electron_levels_in_the_gap_eV": {"HSE06": ["0.41: up, filled, 59% on Se, 22% on S, 14% on W, 5% on Ni", "0.50: up, filled, 39% on S, 25% on Se, 24% on W, 13% on Ni", "0.79: up, filled, 43% on W, 41% on Se, 11% on S, 5% on Ni", "0.83: up, filled, 56% on W, 20% on S, 20% on Se", "0.97: up, filled, 56% on W, 19% on S, 18% on Se, 7% on Ni", "0.69: down, filled, 57% on Se, 24% on W, 11% on S, 8% on Ni", "1.87 (×2): down, empty, 59% on W, 20% on Se, 16% on S, 5% on Ni"], "r²SCAN+rVV10 with spin–orbit coupling": ["0.38 (×2): filled", "0.62 (×2): filled", "0.80 (×2): filled", "1.25 (×2): empty", "1.46 (×2): empty"]}, "charge_correction_eV": 3.14, "nearest_atoms": ["Ni 0.00 0.00 0.48", "S 0.00 2.18 1.42", "S -1.77 -0.63 1.77", "S 1.77 -0.63 1.78", "Se 1.57 -0.51 -1.43", "Se -1.57 -0.51 -1.43", "Se 0.00 2.42 -1.78", "W 1.63 -2.46 0.21", "W -1.63 -2.46 0.21", "W -1.60 3.24 0.01", "W 1.60 3.24 0.01", "W 3.29 0.33 0.15", "W -3.29 0.33 0.15", "S 0.00 -3.38 1.71", "Se 0.00 -3.32 -1.50"], "next_states_found": [{"higher_by_eV": {"HSE06": 0.1}, "net_spin_μB": 2, "structure": "One Ni lies 0.35 Å along the normal and 0.41 Å sideways from a site of W, with 3 S at 2.27, 2.30 and 2.39 Å, 2 Se at 2.50 and 2.52 Å and 4 W at 2.92, 2.95, 3.30 and 3.36 Å. From it, that site's other neighbours are 1 Se at 3.33 Å. Its moments are opposed (a broken-symmetry state), so this isn't a true gap between multiplets."}, {"higher_by_eV": {"HSE06": 0.13}, "net_spin_μB": 4, "structure": "One Ni lies 0.21 Å along the normal and 0.07 Å sideways from a site of W, with 3 S at 2.32 and 2.34 (×2) Å, 3 Se at 2.61 and 2.64 (×2) Å and 6 W at 3.26 (×3), 3.27 and 3.36 (×2) Å."}]}], "lowest_neutral_shapes_of_the_search": [{"method": "r²SCAN+rVV10, roughly, in the small cell", "above_the_lowest_eV": 0.0, "net_spin_μB": 0, "structure": "One Ni lies 0.25 Å along the normal and 0.61 Å sideways from a site of W, with 2 S at 2.22 Å, 3 Se at 2.32 (×2) and 2.51 Å and 4 W at 2.79 (×2) and 3.38 (×2) Å. From it, that site's other neighbours are 1 S at 3.35 Å."}, {"method": "r²SCAN+rVV10, roughly, in the small cell", "above_the_lowest_eV": 0.04, "net_spin_μB": 0, "structure": "One Ni lies 0.26 Å along the normal and 0.55 Å sideways from a site of W, with 3 S at 2.22 (×2) and 2.40 Å, 2 Se at 2.34 Å and 4 W at 2.83 (×2) and 3.37 (×2) Å. From it, that site's other neighbours are 1 Se at 3.40 Å."}, {"method": "r²SCAN+rVV10, roughly, in the small cell", "above_the_lowest_eV": 0.22, "net_spin_μB": 4, "structure": "One Ni lies 0.08 Å along the normal and 0.15 Å sideways from a site of W, with 3 S at 2.35 (×2) and 2.40 Å, 3 Se at 2.51 (×2) and 2.62 Å and 6 W at 3.12, 3.14, 3.31 (×2) and 3.39 (×2) Å."}], "run_times": ["r²SCAN+rVV10 single point in our DFT code (48 atoms): 16 s on 4 vCPUs (AMD EPYC).", "r²SCAN+rVV10 rough relaxations of the search, up to eight in turn, in our DFT code, 21 runs (48 atoms): 119 to 1,963 s each on 4 vCPUs (AMD EPYC 9755).", "relaxations with a learned potential, and not DFT (48 atoms): 10 s on one shared H100.", "r²SCAN+rVV10 single point in our DFT code, 7 runs (108 atoms): 33 to 163 s each on 16 vCPUs (AMD EPYC, AMD EPYC 9755).", "r²SCAN+rVV10 relaxation in our DFT code, 26 runs (108 atoms): 92 to 880 s each on 16 vCPUs (AMD EPYC 9755).", "HSE06 single point in our DFT code (108 atoms): 14 s on one H200.", "HSE06 relaxation in our DFT code, 33 runs (108 atoms): 13 to 51 s each on one H100.", "HSE06 search for a lower electronic state in our DFT code, 10 runs (108 atoms): 47 to 86 s each on one H100.", "r²SCAN+rVV10 search for a lower electronic state in our DFT code, 9 runs (108 atoms): 621 to 1,726 s each on 16 vCPUs (AMD EPYC 9755, Intel Xeon Platinum 8488C).", "screened hybrid single point in our DFT code (108 atoms): 34 s on one H200.", "screened hybrid single point with a search for a lower electronic state in our DFT code, 5 runs (108 atoms): 38 to 107 s each on one H100.", "rev-vdW-DF2 single point in our DFT code (108 atoms): 26 s on 16 vCPUs (AMD EPYC).", "rev-vdW-DF2 relaxation with a search for a lower electronic state in our DFT code, 5 runs (108 atoms): 111 to 393 s each on 16 vCPUs (AMD EPYC 9755).", "r²SCAN+rVV10 spin–orbit single point in our DFT code (108 atoms): 15 s on one H200.", "r²SCAN+rVV10 spin–orbit single point with a search for a lower electronic state in our DFT code, 5 runs (108 atoms): 19 to 47 s each on one H100.", "r²SCAN+rVV10 single point in our DFT code (243 atoms): 15 s on one H200.", "r²SCAN+rVV10 relaxation in our DFT code, 5 runs (243 atoms): 18 to 29 s each on one H100."]}